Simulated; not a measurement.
{"molecule": "Hf(NMe2)3(OAc)", "what": "How (acetato)tris(dimethylamido)hafnium ionises, takes up an electron and breaks into ions, in the gas", "formula": "C8H21HfN3O2", "ligands": {"NMe2": "dimethylamido", "OAc": "acetato"}, "about": "Each species is calculated as one molecule in vacuum, in its lowest form found. Molecules are chosen to fill series, and some have never been made.", "series": ["The ions of Hf(NMe2)3X, in the gas", "Ions by the loss of NMe2 from Hf(NMe2)3X, in the gas", "Ions by the loss of X from Hf(NMe2)3X, in the gas"], "method": {"program": "PySCF 2.15.1, with density fitting. Our own code converges most of its orbitals, by direct minimisation, moves the atoms, and does some of its sums in a faster order.", "structures": "Relaxed in ωB97X-D3(BJ) and def2-TZVP (def2-SVP on C and H past 12 atoms), with core potentials beyond Kr, and with diffuse s and p functions for an anion. Differences of its forces gave the harmonic vibrations. Hirshfeld's charges and spins rest on spherical, spin-restricted Hartree–Fock atoms in their ground configurations, with fractional fillings.", "search": "A neutral's shapes, conformers and spins were searched with the learned potential OrbMol-v2, and then with DFT. Each ion was relaxed in its likely spins, first in def2-SVP, from the neutral's structure, from forms that the potential proposed and, with up to 8 atoms, from stretched and bent ones. NMe2⁺ also started with a hydrogen moved on to the radical's N, O or S. An ion is given in the lowest form that any start reached, even if its bonds changed. Other isomers weren't searched for, and may lie lower.", "energies": "Differences of single points on those structures, with all electrons and scalar relativity (X2C), in x2c-TZVPPall with diffuse s, p and d functions (on H, x2c-TZVPall with a diffuse s). Each electronic state is the lowest found in ωB97X-D3(BJ), and the other methods start from it. Open shells are unrestricted, and so is a singlet where that was found to lower it. The main method is ωB97M-V, whose VV10 term is added after convergence, and B2GP-PLYP is a double hybrid. Each species has the spin that is lowest in ωB97M-V, unless all three other functionals put another lower. PBE0, and r²SCAN more so, tend to spread a hole or an extra electron too widely, which makes such ions too stable. An anion counts only if it holds its electron, in ωB97M-V and at its own structure, since the energy of one that doesn't depends on the basis.", "shared_terms": "Every method's value includes the same spin–orbit shift, from two-component X2C with Boettger's screening, in a split-valence basis, with 30% exact and 70% non-collinear Slater exchange, whose spin part is scaled where a transition metal's spin would otherwise change. In tests that scaling itself lowered a state by up to 0.14 eV (2% of an ionisation energy), and which states had it isn't recorded. The shift can also miss much of a degenerate level's lowering, which matters most in small radicals of heavy metals. Adiabatic values and thresholds are for 0 K, with the same unscaled zero-point energies. Vertical ones have none. An affinity is positive where the anion lies below the neutral.", "neutrals_whose_search_was_refined_in_PBE0-D3(BJ)_in_dft": ["Hf(NMe2)3(OAc)", "NMe2", "Hf(NMe2)3", "OAc"]}, "checks_against_measurements": ["On 24 measured vertical ionisation energies of transition metals' compounds (d⁰ and d¹⁰ halides and oxides, metallocenes and two carbonyls), ωB97M-V is off by a mean of 0.22 eV (2.3%), which passes the limit of 5% that was set beforehand, as do its trends. It had no case like this one, so this counts as unchecked.", "On 23 measured adiabatic ionisation energies of transition metals' compounds (small oxides, carbonyls, Cp compounds and three monofluorides), ωB97M-V is off by a mean of 0.22 eV (2.9%), which passes the limit of 5% that was set beforehand, as do its trends. It had no case like this one, so this counts as unchecked.", "On 36 measured adiabatic electron affinities of transition metals' compounds (mostly oxides and carbonyls, with only two halides), ωB97M-V is off by a mean of 0.20 eV (9.8%), which passes the limit of 12% that was set beforehand, as do its trends. It had no case like this one, so this counts as unchecked.", "On 14 measured vertical detachment energies (two thirds of them of metal halides' closed-shell anions), ωB97M-V is off by a mean of 0.13 eV (2.7%), but that is too few to judge. It gave no value for 1 more. Its mean signed error is -2.0%, and its largest is 0.22 eV. Its differences between related molecules are 17% off, and 5 of the 5 that are clearly not zero have the right sign. The other methods' mean errors are PBE0-D3(BJ) 11.1% on 14, r²SCAN-D4 15.0% on 14, B2GP-PLYP-D3(BJ) 5.4% on 14, CCSD(T) 1.2% on 14.", "On 16 measured thresholds of dissociative ionisation (of halomethanes, three hydrides and three carbonyls), ωB97M-V is off by a mean of 0.25 eV (2.1%), which passes the limit of 3% that was set beforehand, as do its trends. It had no case like this one, so this counts as unchecked.", "Vertical affinities and the other thresholds have no check of their own."], "check_of_the_search": "120 of these molecules, of up to 25 atoms, were drawn at random and calculated again from other starts, with twice the search. Of 63 main-group ones, 59 kept their ionisation energies and adiabatic affinity within 0.05 eV (about 0.5% of an ionisation energy), and in 1 a value changed by over 0.2 eV or only one search found the ion. Of 57 with a transition metal, 54 kept their ionisation energies and adiabatic affinity within 0.05 eV (about 0.5% of an ionisation energy), and in none a value changed by over 0.2 eV or only one search found the ion.", "check_in_a_second_code": "Psi4 1.11 repeated ωB97M-V's single points for 56 small molecules drawn at random, from its own first guess and with no search for the electronic state. Of 99 adiabatic ionisation energies and affinities, 88 agree within 0.02 eV (about 0.2% of an ionisation energy, or 1% of an affinity), and 9 differ by over 0.1 eV. In 8 of those Psi4's total energies are the higher, as they would be if it stopped in a higher state. The median difference is 0.3 meV. ", "ionisation": {"vertical_ionisation_energy": {"eV": {"ωB97M-V": 7.62, "PBE0-D3(BJ)": 7.13, "r²SCAN-D4": 6.84, "B2GP-PLYP-D3(BJ)": 7.6}, "agreement": "They agree on its sign, and span 0.78 eV (10% of ωB97M-V's).", "of_which_eV": {"spin–orbit": 0.0}}, "adiabatic_ionisation_energy": {"eV": {"ωB97M-V": 6.82, "PBE0-D3(BJ)": 6.59, "r²SCAN-D4": 6.47, "B2GP-PLYP-D3(BJ)": 6.78}, "agreement": "They agree on its sign, and span 0.35 eV (5% of ωB97M-V's).", "of_which_eV": {"zero-point": -0.02, "spin–orbit": 0.0}}, "the_ion's_relaxation_from_the_neutral's_structure_in_ωB97M-V_eV": -0.78, "the_orbital_that_is_emptied_in_ωB97M-V": {"percent_on": {"N 2p": 72, "H 1s": 18, "Hf 5d": 5}, "rms_radius_Å": 2.1, "without_that_electron_it_is_a": "doublet"}}, "attachment": {"adiabatic_electron_affinity": {"eV": {"ωB97M-V": -0.23, "PBE0-D3(BJ)": -0.17, "r²SCAN-D4": -0.06, "B2GP-PLYP-D3(BJ)": -0.25}, "agreement": "They agree on its sign, and span 0.19 eV (83% of ωB97M-V's).", "of_which_eV": {"zero-point": 0.12, "spin–orbit": -0.01}}, "anion's_vertical_detachment_energy": {"eV": {"ωB97M-V": 1.39, "PBE0-D3(BJ)": 1.45, "r²SCAN-D4": 1.4, "B2GP-PLYP-D3(BJ)": 1.34}, "agreement": "They agree on its sign, and span 0.11 eV (8% of ωB97M-V's).", "of_which_eV": {"spin–orbit": 0.0}}, "the_extra_electron's_orbital_in_the_relaxed_anion_in_ωB97M-V": {"percent_on": {"C 2p": 46, "O 2p": 25, "C 2s": 7, "H 1s": 7, "Hf 5d": 5, "beyond the free atoms' filled and partly filled shells": 7}, "rms_radius_Å": 1.8, "without_that_electron_it_is_a": "singlet"}, "notes": ["At the neutral's structure, Hf(NMe2)3(OAc)⁻ isn't bound in these calculations, so no vertical affinity is given.", "In ωB97M-V the anion lies above the neutral and a free electron, so it's at best metastable."]}, "breaking": {"a_threshold_is": "The least energy that an electron has to bring, for two parts at rest in their lowest forms. An ion can appear later than that, since no barrier or rate of breaking is calculated, and attachment happens only at the molecule's resonances, which aren't calculated either. A negative threshold means that the step gives out energy. To break a bond into neutrals or an ion pair, an electron usually has to excite the molecule first, which can take several eV more than the energy given. Only the breaks that are listed were calculated, and another, such as one within a ligand or the loss of H2 or HX, may need less.", "breaks": [{"parts": [{"species": "Hf(NMe2)2(OAc)", "name": "(acetato)bis(dimethylamido)hafnium", "spins": {"Hf(NMe2)2(OAc)": "doublet", "Hf(NMe2)2(OAc)⁺": "singlet", "Hf(NMe2)2(OAc)⁻": "singlet"}, "in_ωB97M-V_eV": {"adiabatic ionisation energy": 4.83, "adiabatic electron affinity": 0.31}}, {"species": "NMe2", "name": "dimethylaminyl radical", "spins": {"NMe2": "doublet", "NMe2⁺": "singlet", "NMe2⁻": "singlet"}, "in_ωB97M-V_eV": {"adiabatic ionisation energy, to NMe2⁺ (rearranged)": 5.76, "adiabatic electron affinity": 0.47}, "notes": ["NMe2⁺ has 1 stretched or broken C–H bond (1.97 Å) and 1 new N–H contact at a bonding distance (1.02 Å).", "In the search's def2-SVP, the lowest form with the neutral's bonds is a triplet 3.2 eV higher, which may not be a minimum."]}], "thresholds": [{"bond dissociation energy at 0 K": "Hf(NMe2)3(OAc) → Hf(NMe2)2(OAc) + NMe2", "eV": {"ωB97M-V": 4.21, "PBE0-D3(BJ)": 4.02, "r²SCAN-D4": 3.93, "B2GP-PLYP-D3(BJ)": 4.27}, "agreement": "They agree on its sign, and span 0.34 eV (8% of ωB97M-V's).", "of_which_eV": {"zero-point": -0.13, "spin–orbit": 0.05}}, {"dissociative ionisation": "e⁻ + Hf(NMe2)3(OAc) → Hf(NMe2)2(OAc)⁺ + NMe2 + 2 e⁻", "eV": {"ωB97M-V": 9.04, "PBE0-D3(BJ)": 8.84, "r²SCAN-D4": 8.82, "B2GP-PLYP-D3(BJ)": 9.07}, "agreement": "They agree on its sign, and span 0.25 eV (3% of ωB97M-V's).", "of_which_eV": {"zero-point": -0.09, "spin–orbit": 0.02}, "dissociation_energy_of_Hf(NMe2)3(OAc)⁺_into_these_in_ωB97M-V_eV": 2.22}, {"dissociative ionisation": "e⁻ + Hf(NMe2)3(OAc) → Hf(NMe2)2(OAc) + NMe2⁺ (rearranged) + 2 e⁻", "eV": {"ωB97M-V": 9.97, "PBE0-D3(BJ)": 9.91, "r²SCAN-D4": 9.92, "B2GP-PLYP-D3(BJ)": 10.0}, "agreement": "They agree on its sign, and span 0.09 eV (1% of ωB97M-V's).", "of_which_eV": {"zero-point": 0.02, "spin–orbit": 0.05}, "dissociation_energy_of_Hf(NMe2)3(OAc)⁺_into_these_in_ωB97M-V_eV": 3.15}, {"dissociative attachment": "e⁻ + Hf(NMe2)3(OAc) → Hf(NMe2)2(OAc)⁻ + NMe2", "eV": {"ωB97M-V": 3.9, "PBE0-D3(BJ)": 3.77, "r²SCAN-D4": 3.7, "B2GP-PLYP-D3(BJ)": 3.89}, "agreement": "They agree on its sign, and span 0.20 eV (5% of ωB97M-V's).", "of_which_eV": {"zero-point": -0.2, "spin–orbit": 0.05}, "dissociation_energy_of_Hf(NMe2)3(OAc)⁻_into_these_in_ωB97M-V_eV": 3.66}, {"dissociative attachment": "e⁻ + Hf(NMe2)3(OAc) → Hf(NMe2)2(OAc) + NMe2⁻", "eV": {"ωB97M-V": 3.75, "PBE0-D3(BJ)": 3.62, "r²SCAN-D4": 3.53, "B2GP-PLYP-D3(BJ)": 3.81}, "agreement": "They agree on its sign, and span 0.28 eV (7% of ωB97M-V's).", "of_which_eV": {"zero-point": -0.2, "spin–orbit": 0.05}, "dissociation_energy_of_Hf(NMe2)3(OAc)⁻_into_these_in_ωB97M-V_eV": 3.51}, {"ion pair": "e⁻ + Hf(NMe2)3(OAc) → Hf(NMe2)2(OAc)⁺ + NMe2⁻ + e⁻", "eV": {"ωB97M-V": 8.57, "PBE0-D3(BJ)": 8.45, "r²SCAN-D4": 8.42, "B2GP-PLYP-D3(BJ)": 8.61}, "agreement": "They agree on its sign, and span 0.19 eV (2% of ωB97M-V's).", "of_which_eV": {"zero-point": -0.16, "spin–orbit": 0.02}}]}, {"parts": [{"species": "Hf(NMe2)3", "name": "tris(dimethylamido)hafnium", "spins": {"Hf(NMe2)3": "doublet", "Hf(NMe2)3⁺": "singlet", "Hf(NMe2)3⁻": "singlet"}, "in_ωB97M-V_eV": {"adiabatic ionisation energy": 5.23, "adiabatic electron affinity": 0.11}}, {"species": "OAc", "name": "the neutral radical of the acetato ligand", "spins": {"OAc": "doublet", "OAc⁺": "singlet", "OAc⁻": "singlet"}, "in_ωB97M-V_eV": {"adiabatic ionisation energy, to OAc⁺ (rearranged)": 7.61, "adiabatic electron affinity": 3.23}, "notes": ["OAc⁺ has 1 stretched or broken C–C bond (2.47 Å) and 1 new C–O contact at a bonding distance (1.56 Å).", "In the search's def2-SVP, the lowest form with the neutral's bonds is a triplet 3.3 eV higher, which may not be a minimum."]}], "thresholds": [{"bond dissociation energy at 0 K": "Hf(NMe2)3(OAc) → Hf(NMe2)3 + OAc", "eV": {"ωB97M-V": 6.03, "PBE0-D3(BJ)": 5.61, "r²SCAN-D4": 5.49, "B2GP-PLYP-D3(BJ)": 5.95}, "agreement": "They agree on its sign, and span 0.54 eV (9% of ωB97M-V's).", "of_which_eV": {"zero-point": -0.13, "spin–orbit": 0.02}}, {"dissociative ionisation": "e⁻ + Hf(NMe2)3(OAc) → Hf(NMe2)3⁺ + OAc + 2 e⁻", "eV": {"ωB97M-V": 11.26, "PBE0-D3(BJ)": 10.84, "r²SCAN-D4": 10.73, "B2GP-PLYP-D3(BJ)": 11.12}, "agreement": "They agree on its sign, and span 0.53 eV (5% of ωB97M-V's).", "of_which_eV": {"zero-point": -0.06, "spin–orbit": -0.01}, "dissociation_energy_of_Hf(NMe2)3(OAc)⁺_into_these_in_ωB97M-V_eV": 4.44}, {"dissociative ionisation": "e⁻ + Hf(NMe2)3(OAc) → Hf(NMe2)3 + OAc⁺ (rearranged) + 2 e⁻", "eV": {"ωB97M-V": 13.64, "PBE0-D3(BJ)": 13.48, "r²SCAN-D4": 13.5, "B2GP-PLYP-D3(BJ)": 13.57}, "agreement": "They agree on its sign, and span 0.16 eV (1% of ωB97M-V's).", "of_which_eV": {"zero-point": -0.04, "spin–orbit": 0.02}, "dissociation_energy_of_Hf(NMe2)3(OAc)⁺_into_these_in_ωB97M-V_eV": 6.82}, {"dissociative attachment": "e⁻ + Hf(NMe2)3(OAc) → Hf(NMe2)3⁻ + OAc", "eV": {"ωB97M-V": 5.92, "PBE0-D3(BJ)": 5.5, "r²SCAN-D4": 5.4, "B2GP-PLYP-D3(BJ)": 5.74}, "agreement": "They agree on its sign, and span 0.52 eV (9% of ωB97M-V's).", "of_which_eV": {"zero-point": -0.23, "spin–orbit": 0.04}, "dissociation_energy_of_Hf(NMe2)3(OAc)⁻_into_these_in_ωB97M-V_eV": 5.68}, {"dissociative attachment": "e⁻ + Hf(NMe2)3(OAc) → Hf(NMe2)3 + OAc⁻", "eV": {"ωB97M-V": 2.8, "PBE0-D3(BJ)": 2.59, "r²SCAN-D4": 2.62, "B2GP-PLYP-D3(BJ)": 2.79}, "agreement": "They agree on its sign, and span 0.21 eV (7% of ωB97M-V's).", "of_which_eV": {"zero-point": -0.1, "spin–orbit": 0.02}, "dissociation_energy_of_Hf(NMe2)3(OAc)⁻_into_these_in_ωB97M-V_eV": 2.57}, {"ion pair": "e⁻ + Hf(NMe2)3(OAc) → Hf(NMe2)3⁺ + OAc⁻ + e⁻", "eV": {"ωB97M-V": 8.03, "PBE0-D3(BJ)": 7.83, "r²SCAN-D4": 7.87, "B2GP-PLYP-D3(BJ)": 7.95}, "agreement": "They agree on its sign, and span 0.20 eV (2% of ωB97M-V's).", "of_which_eV": {"zero-point": -0.03, "spin–orbit": -0.01}}]}], "notes": ["In ωB97M-V the lowest dissociative ionisation here is e⁻ + Hf(NMe2)3(OAc) → Hf(NMe2)2(OAc)⁺ + NMe2 + 2 e⁻, at 9.04 eV. It's the lowest in the other methods too.", "In ωB97M-V the lowest dissociative attachment here is e⁻ + Hf(NMe2)3(OAc) → Hf(NMe2)3 + OAc⁻, at 2.80 eV. It's the lowest in the other methods too."]}, "structures": [{"species": "Hf(NMe2)3(OAc)", "spin": "singlet", "in_ωB97X-D3(BJ)": {"parts": [{"part": "Hf", "count": 1, "Hirshfeld_charge_e": 0.71}, {"part": "NMe2", "count": 2, "distances_Å": {"Hf–N": 2.047}, "Hirshfeld_charge_e": -0.18}, {"part": "NMe2", "count": 1, "distances_Å": {"Hf–N": 2.032}, "Hirshfeld_charge_e": -0.15}, {"part": "OAc", "count": 1, "distances_Å": {"Hf–O": [2.246, 2.252]}, "Hirshfeld_charge_e": -0.2}], "angles_degrees": {"N–Hf–N": [104, 113], "N–Hf–O": [86, 95, 120, 121, 144], "O–Hf–O": [58]}, "zero_point_energy_eV": 8.101, "atoms_Å": "Hf 0.000 0.000 0.000; C -2.214 -0.770 -2.088; N -1.535 -1.061 -0.842; C -2.015 -2.287 -0.232; H -2.053 -1.566 -2.844; H -3.308 -0.676 -1.942; H -1.854 0.179 -2.514; H -1.517 -2.467 0.735; H -1.833 -3.171 -0.874; H -3.103 -2.241 -0.028; C 1.613 -2.358 1.085; N 1.679 -1.125 0.325; C 3.012 -0.870 -0.185; H 1.861 -3.243 0.466; H 2.312 -2.346 1.944; H 0.603 -2.512 1.499; H 3.351 -1.668 -0.876; H 3.755 -0.811 0.635; H 3.042 0.086 -0.729; C 0.973 0.609 -2.635; N 0.551 1.321 -1.442; C 0.627 2.757 -1.574; H 0.346 0.857 -3.514; H 2.027 0.824 -2.900; H 0.898 -0.486 -2.486; H 1.661 3.093 -1.788; H -0.013 3.126 -2.401; H 0.296 3.240 -0.644; O -0.766 -0.195 2.102; C -0.809 1.067 2.250; C -1.310 1.680 3.525; O -0.443 1.801 1.278; H -1.256 0.959 4.350; H -2.362 1.969 3.373; H -0.741 2.590 3.756"}}, {"species": "Hf(NMe2)3(OAc)⁺", "spin": "doublet", "⟨S²⟩_in_ωB97M-V": 0.76, "starts_relaxed": {"by the learned potential": 36, "by DFT": 3}, "in_ωB97X-D3(BJ)": {"parts": [{"part": "Hf", "count": 1, "Hirshfeld_charge_e": 0.76, "Hirshfeld_spin": -0.01}, {"part": "NMe2", "count": 1, "distances_Å": {"Hf–N": 2.26}, "Hirshfeld_charge_e": 0.36, "Hirshfeld_spin": 0.92}, {"part": "NMe2", "count": 2, "distances_Å": {"Hf–N": 1.99}, "Hirshfeld_charge_e": -0.01, "Hirshfeld_spin": 0.04}, {"part": "OAc", "count": 1, "distances_Å": {"Hf–O": [2.184, 2.19]}, "Hirshfeld_charge_e": -0.1, "Hirshfeld_spin": 0.0}], "angles_degrees": {"N–Hf–N": [95, 116], "N–Hf–O": [83, 104, 122, 143], "O–Hf–O": [60]}, "zero_point_energy_eV": 8.081, "atoms_Å": "Hf 0.000 0.000 0.000; C -1.267 -1.899 -2.203; N -1.602 -1.287 -0.940; C -2.924 -1.583 -0.455; H -1.236 -2.998 -2.081; H -2.039 -1.671 -2.958; H -0.288 -1.554 -2.562; H -3.069 -1.179 0.554; H -3.099 -2.673 -0.464; H -3.668 -1.135 -1.141; C 1.281 -2.225 1.243; N 1.378 -1.435 0.019; C 2.455 -1.848 -0.863; H 1.105 -3.293 1.028; H 2.190 -2.135 1.862; H 0.430 -1.880 1.866; H 2.323 -2.894 -1.194; H 3.434 -1.773 -0.359; H 2.490 -1.208 -1.758; C 0.921 1.414 -2.707; N 0.103 1.289 -1.513; C -0.858 2.374 -1.339; H 0.299 1.411 -3.620; H 1.503 2.351 -2.695; H 1.634 0.578 -2.777; H -0.356 3.351 -1.226; H -1.563 2.436 -2.186; H -1.467 2.214 -0.426; O -1.480 0.213 1.600; C -0.689 0.962 2.283; C -1.102 1.545 3.591; O 0.452 1.200 1.768; H -1.828 0.893 4.092; H -1.590 2.512 3.387; H -0.223 1.731 4.221"}}, {"species": "Hf(NMe2)3(OAc)⁻", "spin": "doublet", "⟨S²⟩_in_ωB97M-V": 0.75, "starts_relaxed": {"by the learned potential": 36, "by DFT": 3}, "in_ωB97X-D3(BJ)": {"parts": [{"part": "Hf", "count": 1, "Hirshfeld_charge_e": 0.74, "Hirshfeld_spin": 0.05}, {"part": "NMe2", "count": 3, "distances_Å": {"Hf–N": 2.099}, "Hirshfeld_charge_e": -0.32, "Hirshfeld_spin": 0.01}, {"part": "OAc", "count": 1, "distances_Å": {"Hf–O": [2.089, 2.102]}, "Hirshfeld_charge_e": -0.79, "Hirshfeld_spin": 0.93}], "angles_degrees": {"N–Hf–N": [98, 99, 111], "N–Hf–O": [87, 97, 98, 123, 124, 151], "O–Hf–O": [65]}, "zero_point_energy_eV": 7.979, "atoms_Å": "Hf 0.000 0.000 0.000; C -2.340 -0.620 -2.086; N -1.587 -1.015 -0.926; C -2.109 -2.217 -0.322; H -2.307 -1.384 -2.898; H -3.417 -0.459 -1.852; H -1.948 0.322 -2.498; H -1.547 -2.474 0.591; H -2.057 -3.094 -1.007; H -3.174 -2.107 -0.017; C 1.739 -2.373 0.925; N 1.715 -1.212 0.068; C 2.968 -1.023 -0.615; H 1.893 -3.318 0.355; H 2.553 -2.318 1.682; H 0.795 -2.466 1.486; H 3.214 -1.869 -1.298; H 3.822 -0.934 0.095; H 2.945 -0.102 -1.218; C 0.828 0.604 -2.863; N 0.538 1.250 -1.606; C 0.662 2.681 -1.683; H 0.145 0.933 -3.679; H 1.864 0.804 -3.218; H 0.721 -0.492 -2.774; H 1.690 3.000 -1.971; H -0.026 3.121 -2.441; H 0.425 3.128 -0.706; O -0.591 -0.287 1.983; C -0.602 1.062 2.242; C -1.788 1.577 3.013; O -0.256 1.761 1.118; H -1.922 1.005 3.945; H -2.717 1.472 2.408; H -1.659 2.644 3.256"}}], "run_times": ["ωB97X-D3(BJ) relaxations of a neutral species, with its vibrations, and its single points in four functionals and with spin–orbit coupling, and its ions at that structure, its Hartree–Fock orbitals and its dipole in small fields, in PySCF, 3 runs (26 to 35 atoms): 2,950 to 4,427 s each on 16 vCPUs (AMD EPYC).", "search over the ions' shapes, conformers and spins, with the learned potential OrbMol-v2, 5 runs (7 to 35 atoms): 53 to 483 s each on 4 vCPUs (AMD EPYC).", "ωB97X-D3(BJ) relaxations of a cation, with its vibrations, and its single points in four functionals and with spin–orbit coupling, in PySCF, 3 runs (26 to 35 atoms): 1,725 to 6,247 s each on 16 vCPUs (AMD EPYC).", "ωB97X-D3(BJ) relaxations of an anion, with its vibrations, and its single points in four functionals and with spin–orbit coupling, in PySCF, 3 runs (26 to 35 atoms): 2,761 to 7,445 s each on 16 vCPUs (AMD EPYC).", "search over shapes, conformers and spins, with the learned potential OrbMol-v2 (26 atoms): 111 s on 4 vCPUs (AMD EPYC).", "ωB97X-D3(BJ) relaxations of a neutral species, with its vibrations, and its single points in four functionals and with spin–orbit coupling, and its ions at that structure, its Hartree–Fock orbitals and its dipole in small fields, in PySCF, 2 runs (7 to 9 atoms): 333 to 346 s each on 4 vCPUs (AMD EPYC).", "ωB97X-D3(BJ) relaxations of a cation, with its vibrations, and its single points in four functionals and with spin–orbit coupling, in PySCF, 2 runs (7 to 9 atoms): 185 to 206 s each on 4 vCPUs (AMD EPYC, Intel Xeon).", "ωB97X-D3(BJ) relaxations of an anion, with its vibrations, and its single points in four functionals and with spin–orbit coupling, in PySCF, 2 runs (7 to 9 atoms): 236 to 265 s each on 4 vCPUs (AMD EPYC)."]}